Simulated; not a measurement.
{"formula": "SrMg2S3", "space_group": "P-3m1", "property": "point defect", "of": {"defect": "Li on Mg's site"}, "method": {"name": "r²SCAN supercell at one k-point, searched from several starting structures in PBEsol, corrected for its size, and set against HSE06's band edges", "program": "VASP 6.6.1, with our DFT code for the band edges and the permittivity, and pydefect 0.10.1 for the correction", "known_error": "Twenty-four acceptors' levels were 0.26 eV from measured ones on average, and mostly too deep, and localised holes were up to 0.8 eV too deep; formation energies were 0.5 eV off for Schottky and Frenkel pairs, nearly all in halides, and a like calculation of neutral oxygen vacancies was 0.8 eV off."}, "notes": ["Charges from +1 to −1 were calculated, in a supercell of 54 atoms whose images lie 11.6 Å apart. There, at one mean-value k-point, away from Γ, VASP relaxed nine defect structures with PBEsol, and then, with r²SCAN, the best at each charge that the defect held. A relaxation stops, often at its first step in the second functional, once it is predicted to gain under 4 meV more in the first or 8 meV in the second, and that gain is counted. One that runs out of steps may have up to 50 meV left. The size correction (after Kumagai and Oba) uses a static permittivity of 13.7 to 15.2 by axis.", "The remaining notes are on the crystal's structure and ground state.", "The gap in r²SCAN is typically 20 to 30% too narrow, by our tests."], "caution": "Some of these results are doubtful; see the notes after them.", "structure": {"cell": {"a": 3.875, "c": 9.542}, "sites": [["Sr", "1a", 0, 0, 0], ["Mg", "2d", "1/3", "2/3", 0.3461], ["S", "1b", 0, 0, 0.5], ["S", "2d", "1/3", "2/3", 0.8029]], "relaxed_in": "r²SCAN", "starting_structure": "a calculated one from the Open Quantum Materials Database"}, "values": {"host_band_gap_eV": 3.54, "stable_charges": [0, -1], "further_charges_may_be_stable": true, "transition_levels": [{"charges": "0/-1", "above_valence_band_eV": 0.49, "below_conduction_band_eV": 3.05, "kind": "hole localised at the defect"}], "formation_energy_with_fermi_level_at_valence_band_top_eV": {"+1": 1.1, "0": 1.01, "-1": 1.49}, "formation_energy_with_fermi_level_in_mid_gap_eV": -0.27, "growth_for_these_energies": {"favours_the_defect": "most", "chemical_potentials_from_elements_at_0_K_eV": {"Li": -2.27, "Mg": -3.35}, "in_equilibrium_with": ["the phases into which the crystal would decompose, in its place", "elemental S", "solid MgS from the Materials Project", "solid Li₂S from the Materials Project"]}, "unpaired_electrons": {"0": 1, "-1": 0}, "capture_of_a_carrier": {"charge_before": 0, "captures": "electron", "zero_phonon_line_eV": 3.05, "relaxation_energy_eV": 0.75, "mean_phonon_energy_meV": 34, "huang_rhys_factor": 22.0, "classical_barrier_to_nonradiative_capture_eV": 1.76, "emission_peak_if_radiative_eV": 2.3, "emission_width_at_300_K_eV": 0.5}}, "ground_state": {"method": "r²SCAN", "program": "our DFT code", "energy_above_hull_meV_per_atom": 76, "magnetic_order": "none"}, "notes_on_the_results": {"notes": ["Aligned by the mean electrostatic potential, HSE06's valence-band top lies 0.43 eV below r²SCAN's, and its conduction-band bottom 0.12 eV above r²SCAN's, whose gap is 2.99 eV with the supercell's settings. Unless it is said below, a deep level stays put while those edges move, so its depth changes by that edge's shift.", "At the level (0/−1) the hole is localised on a single S (one with 1 Li and 5 Mg neighbours). Its energy is taken from the orbital that it empties, in the distorted cell with that orbital filled, since r²SCAN would spread it out, and moves with the valence-band top from r²SCAN to HSE06. It isn't known whether the defect can turn positive, since no starting structure put a second hole into the first one's distortion.", "At a charge of −1, it has 6 S at 2.69 to 2.78 Å, where Mg had 6 S at 2.65 to 2.68 Å. At a charge of 0 the defect has the localised hole. 68% of its orbital is on one S, with 7% on another S nearby. The first S's 5 bonds to Mg, of 2.58 to 2.66 Å, lengthen by between 0.07 and 0.25 Å, and its bond to Li, of 2.77 Å, lengthens by 0.19 Å.", "At a charge of +1 it or the atoms near it can rearrange, but the best such structure that was found misses being stable by 0.10 eV where it comes nearest: it has 5 S at 2.46 to 2.58 Å, where Mg had 6 S at 2.65 to 2.68 Å (of which 1 S is now 3.27 Å away), and lies 0.6 Å off the site, and 2 S atoms have moved 0.9 Å off their sites, and two S have formed a bond of 2.14 Å.", "These energies put the crystal 76 meV per atom above its competing phases of other formulas, so it is taken as level with them, which narrows the chemical potentials' range or fixes them.", "At a charge of 0 the defect can capture an electron from the conduction-band bottom, which frees 3.05 eV. The atoms then move, by 2.2 amu^½ Å in mass-weighted distance, and give 0.75 eV to phonons, so the emission peaks at 2.30 eV. Of that relaxation, 0.27 eV is the correction for the cell's size, mostly for the ions' polarisation beyond it. The motion and its forces are only those within the cell. By the forces that set off that motion, the phonons' mean energy is 34 meV, and so the Huang–Rhys factor is 22. That makes the band 0.38 eV wide at half its height in the cold, and 0.50 eV at 300 K. The two states' parabolas cross 1.8 eV up, which is the classical barrier to capture without light. Any error in HSE06's gap passes into these energies. Stiff modes rule the phonons' mean energy, so the Huang–Rhys factor is a lower bound. In our tests in GaN, this method's emission peaks were 0.15 to 0.9 eV too low.", "With the Fermi level less than 2.04 eV below the conduction-band bottom its energy is below zero, so it would form until it had pushed the Fermi level back. No growth is in equilibrium with so unstable a crystal. Its own atoms' chemical potentials are on average 0.08 eV higher than those that are used, and one element's may be many times that, which would shift the formation energies, but not the levels.", "Only the nearest neighbours are listed, so longer bonds may be left out. HSE06 often makes so wide a gap too narrow, by a few tenths of an eV or, in the widest, by over 2 eV, so levels may lie further from one edge or both than is given, and one just inside the true gap may be missed. The edges' error also passes into the formation energies of charged states, and of those with a shallow or localised carrier."]}, "run_times": {"this_property": ["Our DFT code, r²SCAN single point (6 atoms, 72 k-points): 7 s on 4 vCPUs (Intel Xeon).", "Our DFT code, HSE06 single point with band energies (6 atoms, 50 k-points, bands at 2 k-points): 9 s on 16 vCPUs (AMD EPYC).", "Our DFT code, r²SCAN single point with band energies (6 atoms, 144 k-points, bands at 4 k-points): 8 s on 4 vCPUs (Intel Xeon).", "Our DFT code, r²SCAN DFPT Γ-point phonons, permittivity and Born charges with their ground state (6 atoms, 72 k-points, further k-points of its own for the field's response): 21 s on 4 vCPUs (Intel Xeon).", "pydefect, finite-size charge corrections, 15 runs: 2 to 4 s each on 4 vCPUs (AMD EPYC), summing to 46 s.", "Its runs, timed or not, include those on the perfect crystal, and any on an element, but not those behind its hull of competing phases."]}}